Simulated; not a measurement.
{"molecule": "GeEtCl", "what": "The cross section and rate for the ionisation of chloro(ethyl)germanium by electrons, with its polarisability, in the gas", "formula": "C2H5ClGe", "ligands": {"Et": "ethyl"}, "about": "Each species is calculated as one molecule in vacuum, in its lowest form found. Molecules are chosen to fill series, and some have never been made.", "series": ["The ions of MEtCl, in the gas", "The ions of GeClX, in the gas", "The ions of GeEtX, in the gas", "The ions of GeEtₙCl, in the gas", "The ions of GeEt₂₋ₙClₙ, in the gas", "The ions of GeEtClₙ, in the gas"], "method": {"structure": "The lowest form found of the neutral, a singlet, from starts that the learned potential OrbMol-v2 proposed. It was relaxed in ωB97X-D3(BJ), in PySCF.", "cross_section": "The binary-encounter-Bethe (BEB) model of Kim and Rudd (Phys. Rev. A 50, 3954), a formula with no fitted constant, on the binding and kinetic energies of Hartree–Fock orbitals from PySCF 2.15.1. Those are in def2-TZVP. The level with the largest share (96%) of the orbital that ωB97X-D3(BJ)'s ion lacks is moved to ωB97M-V's vertical ionisation energy, as is any that lies above that, and the others keep Hartree–Fock's energies, which are often too deep. The rates depend strongly on those levels, so they're rougher than the peak. It's the total over all the ions that a collision gives, but leaves out excitation followed by autoionisation. Orbitals of like energies are listed together. Atoms beyond Ne have that basis uncontracted, and SBKJC core potentials, after Huo and Kim (Chem. Phys. Lett. 319, 576). Ionisation from those cores is left out.", "on_G₀W₀'s_levels": "The same sum, on ωB97X-D3(BJ)'s orbitals in that basis, with their binding energies from PySCF's G₀W₀ (density-fitted, by analytic continuation), and with no level moved. Each estimates a band of the photoelectron spectrum, without spin–orbit coupling, though beyond about 20 eV a real band often breaks up into satellites. Levels that DFT puts deeper than 40 eV only keep DFT's energies, and are marked so. A level's make-up is Löwdin's, in the free atoms' orbitals.", "dipole_and_polarisability": "ωB97M-V without its VV10 term, in PySCF, with all electrons in x2c-TZVPPall and diffuse functions. The polarisability is the electronic part alone, from the dipole in small static fields."}, "checks_against_measurements": ["On 13 measured peak cross sections of main-group molecules (etchants, CO2 and halides of Si, Ga, Ge and Sn), BEB on Hartree–Fock's levels is off by a mean of 1.54 Å² (20.6%), and it misses the limits that were set beforehand (20% in values, 50% in their differences, and 85% of those with the right sign). Its mean signed error is -9.8%, and its largest is 3.71 Å². Its differences between related molecules are 38% off, and 10 of the 11 that are clearly not zero have the right sign. On those 13, BEB on G₀W₀'s levels is off by 22.7%, and misses the limits too. On 7 more (alcohols, oxides of nitrogen and C2H2), which are too few to judge, the two are off by 12.5% and 20.6%, or 16.1% and 19.5% with a rough value for SiMe4.", "The rates, and the cross sections away from the peak, aren't checked.", "On 240 measured photoelectron bands up to 20 eV, of 50 small closed-shell molecules with no metal (matched in order), G₀W₀ is off by a mean of 0.24 eV (1.6%) and at most 1.0 eV, which passes the limit of 3% that was set beforehand. On 58 measured first bands of closed shells, many with heavy atoms, G₀W₀ is off by a mean of 0.15 eV (1.3%) and at most 0.5 eV, which passes the limit of 3% that was set beforehand. Radicals' aren't checked.", "On 16 measured polarisabilities (of hydrides, halides, three metallocenes and OsO4), ωB97M-V is off by a mean of 0.31 Å³ (3.6%), which passes the limit of 6% that was set beforehand, as do its trends. It had no case like this one, so this counts as unchecked."], "vertical_ionisation_energy_eV": {"ωB97M-V": 8.83, "PBE0-D3(BJ)": 8.69, "r²SCAN-D4": 8.62, "B2GP-PLYP-D3(BJ)": 8.8, "CCSD(T)": 8.94}, "Hartree–Fock_orbitals_[binding_eV,kinetic_eV,electrons]": [[9.1, 20.2, 2, "moved to the ionisation energy"], [12.0, 24.0, 2], [12.2, 22.2, 2], [12.6, 23.3, 2], [13.8, 27.2, 2], [14.4, 29.9, 2], [15.7, 24.9, 2], [16.7, 23.8, 2], [17.8, 16.9, 2], [23.2, 32.1, 2], [27.9, 32.9, 2], [29.0, 14.8, 2], [305.5, 435.9, 4]], "BEB_cross_section_Å²": {"10 eV": 0.272, "12 eV": 0.734, "15 eV": 2.21, "20 eV": 5.11, "30 eV": 9.02, "50 eV": 11.9, "70 eV": 12.3, "100 eV": 11.7, "200 eV": 8.93, "500 eV": 5.07, "1000 eV": 3.03}, "its_peak": {"eV": 66, "Å²": 12.3}, "BEB_rate_coefficient_for_Maxwellian_electrons_m³_per_s": {"kT = 2 eV": {"value": 4.4e-16, "with_the_methods'_highest_and_lowest_ionisation_energies": [4.2e-16, 4.9e-16]}, "kT = 3 eV": {"value": 3.1e-15, "with_the_methods'_highest_and_lowest_ionisation_energies": [3e-15, 3.4e-15]}, "kT = 5 eV": {"value": 1.9e-14, "with_the_methods'_highest_and_lowest_ionisation_energies": [1.9e-14, 2e-14]}, "kT = 10 eV": {"value": 9.2e-14, "with_the_methods'_highest_and_lowest_ionisation_energies": [9.1e-14, 9.4e-14]}}, "on_G₀W₀'s_levels": {"G₀W₀_levels_[binding_eV,kinetic_eV,electrons,make-up]": [[9.0, 22.1, 2, "35% Ge 4p, 25% C 2p"], [11.5, 23.1, 4, "80% Cl 3p"], [11.9, 23.9, 2, "57% Cl 3p, 20% C 2p"], [13.0, 27.4, 2, "49% C 2p, 43% H 1s"], [13.5, 30.2, 2, "68% C 2p, 21% H 1s"], [14.7, 25.4, 2, "53% C 2p, 22% H 1s"], [15.6, 24.1, 2, "64% C 2p, 30% H 1s"], [16.5, 16.9, 2, "40% Ge 4s, 29% C 2p"], [20.7, 32.5, 2, "37% C 2s, 33% H 1s"], [24.3, 33.6, 2, "56% C 2s, 26% H 1s"], [24.6, 14.6, 2, "78% Cl 3s"], [279.5, 435.5, 4, "99% C 1s", "DFT's"]], "BEB_cross_section_Å²": {"10 eV": 0.217, "12 eV": 0.758, "15 eV": 2.54, "20 eV": 5.81, "30 eV": 10.1, "50 eV": 13.1, "70 eV": 13.5, "100 eV": 12.7, "200 eV": 9.64, "500 eV": 5.45, "1000 eV": 3.25}, "its_peak": {"eV": 64, "Å²": 13.5}, "BEB_rate_coefficient_for_Maxwellian_electrons_m³_per_s": {"kT = 2 eV": 4.6e-16, "kT = 3 eV": 3.5e-15, "kT = 5 eV": 2.1e-14, "kT = 10 eV": 1e-13}, "agreement": "Its first level, at 8.98 eV, is 2% above ωB97M-V's vertical ionisation energy. Its peak is 9% above that on Hartree–Fock's levels, and its rate at kT = 3 eV is 10% above theirs."}, "in_ωB97M-V": {"dipole_moment_D": 2.44, "mean_polarisability_Å³": 11.0}, "atoms_in_ωB97X-D3(BJ)_Å": "Ge 0.000 0.000 0.000; C -1.727 1.421 -1.899; C -1.020 0.080 -1.696; H -2.291 1.447 -2.835; H -2.432 1.629 -1.088; H -1.013 2.251 -1.925; H -1.729 -0.756 -1.685; H -0.319 -0.138 -2.509; Cl 0.754 -2.040 -0.273", "run_times": ["ωB97X-D3(BJ) relaxations of a neutral species, with its vibrations, and its single points in four functionals and with spin–orbit coupling, and its ions at that structure, its Hartree–Fock orbitals and its dipole in small fields, in PySCF (9 atoms): 607 s on 4 vCPUs (AMD EPYC).", "ωB97X-D3(BJ) single points of a neutral and its cation, with the neutral's Hartree–Fock orbitals and G0W0 levels, in PySCF (9 atoms): 75 s on 4 vCPUs (Intel Xeon)."]}